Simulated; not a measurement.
{"series": "Responses to fields and strains: Hf0.5Zr0.5O2 with 2 Er on cation sites and 1 anion vacancy, in a cell of 32 formula units, as a (001) film", "what_changes": "the strain", "about": "These values are gathered from the members' own records, and the series may have further members that aren't given here. A pair of members is compared in the methods that have both. The methods disagree on it if two put it in opposite orders, each by more than any stated margin, and it's otherwise too close to tell if one is within that margin. Signs are counted likewise. A percentage is null where the mean size is within the margin. Agreement between methods doesn't show that they're right.", "quantities": [{"quantity": "the polar phase's static permittivity normal to the film", "methods_and_checks": ["DFT, for one domain at 0 K, from structures that the learned potential PET-MAD proposed. Each functional has its own relaxations. Against measurements, the static permittivity of stress-free cells in r²SCAN+rVV10 had errors of −31 to +145% (8 values) in HfO2 and its alloys and −11 to +27% (6 values) in ZrO2 and its alloys."], "members": [{"member": "-2%", "r²SCAN+rVV10": 24.0, "r²SCAN": 24.4, "PBEsol": 24.9, "LDA": 24.1}, {"member": "0%", "r²SCAN+rVV10": 24.5, "r²SCAN": 25.2, "PBEsol": 25.3, "LDA": 24.0}, {"member": "2%", "r²SCAN+rVV10": 26.3, "r²SCAN": 27.5, "PBEsol": 27.2, "LDA": 25.1}], "agreement": {"margin": 0.3, "all methods": {"on_each_member's_sign": {"agree": 3, "disagree": 0}, "on_each_pair's_order": {"agree": 2, "disagree": 0, "too_close_to_tell": 1}}, "r²SCAN against r²SCAN+rVV10": {"on_each_member's_sign": {"agree": 3, "disagree": 0}, "on_each_pair's_order": {"agree": 3, "disagree": 0}, "mean_difference": 0.767, "mean_absolute_difference_as_percent_of_the_mean_size": 3.1, "mean_absolute_difference_in_changes_between_members_as_percent_of_their_mean_size": 34.8}, "PBEsol against r²SCAN+rVV10": {"on_each_member's_sign": {"agree": 3, "disagree": 0}, "on_each_pair's_order": {"agree": 3, "disagree": 0}, "mean_difference": 0.867, "mean_absolute_difference_as_percent_of_the_mean_size": 3.5, "mean_absolute_difference_in_changes_between_members_as_percent_of_their_mean_size": 4.3}, "LDA against r²SCAN+rVV10": {"on_each_member's_sign": {"agree": 3, "disagree": 0}, "on_each_pair's_order": {"agree": 2, "disagree": 0, "too_close_to_tell": 1}, "mean_difference": -0.533, "mean_absolute_difference_as_percent_of_the_mean_size": 2.4, "mean_absolute_difference_in_changes_between_members_as_percent_of_their_mean_size": 56.5}}}, {"quantity": "the polar phase's e33, in C/m²", "methods_and_checks": ["DFT, for one domain at 0 K, from structures that the learned potential PET-MAD proposed. Each functional has its own relaxations. Signs are for an axis along the polarisation, as counted from the fluorite structure. This quantity wasn't checked against measurements in HfO2 or ZrO2."], "members": [{"member": "-2%", "r²SCAN+rVV10": -0.89, "r²SCAN": -0.66, "PBEsol": -0.77, "LDA": -1.01}, {"member": "0%", "r²SCAN+rVV10": -1.4, "r²SCAN": -1.23, "PBEsol": -1.3, "LDA": -1.49}, {"member": "2%", "r²SCAN+rVV10": -1.97, "r²SCAN": -1.91, "PBEsol": -1.89, "LDA": -1.99}], "agreement": {"margin": 0.015, "all methods": {"on_each_member's_sign": {"agree": 3, "disagree": 0}, "on_each_pair's_order": {"agree": 3, "disagree": 0}}, "r²SCAN against r²SCAN+rVV10": {"on_each_member's_sign": {"agree": 3, "disagree": 0}, "on_each_pair's_order": {"agree": 3, "disagree": 0}, "mean_difference": 0.153, "mean_absolute_difference_as_percent_of_the_mean_size": 10.8, "mean_absolute_difference_in_changes_between_members_as_percent_of_their_mean_size": 15.7}, "PBEsol against r²SCAN+rVV10": {"on_each_member's_sign": {"agree": 3, "disagree": 0}, "on_each_pair's_order": {"agree": 3, "disagree": 0}, "mean_difference": 0.1, "mean_absolute_difference_as_percent_of_the_mean_size": 7.0, "mean_absolute_difference_in_changes_between_members_as_percent_of_their_mean_size": 3.7}, "LDA against r²SCAN+rVV10": {"on_each_member's_sign": {"agree": 3, "disagree": 0}, "on_each_pair's_order": {"agree": 3, "disagree": 0}, "mean_difference": -0.0767, "mean_absolute_difference_as_percent_of_the_mean_size": 5.4, "mean_absolute_difference_in_changes_between_members_as_percent_of_their_mean_size": 9.3}}}, {"quantity": "the polar phase's d33 with its plane clamped, in pm/V", "methods_and_checks": ["DFT, for one domain at 0 K, from structures that the learned potential PET-MAD proposed. Each functional has its own relaxations. Signs are for an axis along the polarisation, as counted from the fluorite structure. This quantity wasn't checked against measurements in HfO2 or ZrO2."], "members": [{"member": "-2%", "r²SCAN+rVV10": -2.18, "r²SCAN": -1.62, "PBEsol": -1.97, "LDA": -2.46}, {"member": "0%", "r²SCAN+rVV10": -3.71, "r²SCAN": -3.24, "PBEsol": -3.58, "LDA": -3.95}, {"member": "2%", "r²SCAN+rVV10": -5.73, "r²SCAN": -5.55, "PBEsol": -5.71, "LDA": -5.83}], "agreement": {"margin": 0.05, "all methods": {"on_each_member's_sign": {"agree": 3, "disagree": 0}, "on_each_pair's_order": {"agree": 3, "disagree": 0}}, "r²SCAN against r²SCAN+rVV10": {"on_each_member's_sign": {"agree": 3, "disagree": 0}, "on_each_pair's_order": {"agree": 3, "disagree": 0}, "mean_difference": 0.403, "mean_absolute_difference_as_percent_of_the_mean_size": 10.4, "mean_absolute_difference_in_changes_between_members_as_percent_of_their_mean_size": 10.7}, "PBEsol against r²SCAN+rVV10": {"on_each_member's_sign": {"agree": 3, "disagree": 0}, "on_each_pair's_order": {"agree": 3, "disagree": 0}, "mean_difference": 0.12, "mean_absolute_difference_as_percent_of_the_mean_size": 3.1, "mean_absolute_difference_in_changes_between_members_as_percent_of_their_mean_size": 5.4}, "LDA against r²SCAN+rVV10": {"on_each_member's_sign": {"agree": 3, "disagree": 0}, "on_each_pair's_order": {"agree": 3, "disagree": 0}, "mean_difference": -0.207, "mean_absolute_difference_as_percent_of_the_mean_size": 5.3, "mean_absolute_difference_in_changes_between_members_as_percent_of_their_mean_size": 5.1}}}, {"quantity": "the tetragonal phase's static permittivity normal to the film, with its fourfold axis in the film's plane", "methods_and_checks": ["DFT, for one domain at 0 K, from structures that the learned potential PET-MAD proposed. Each functional has its own relaxations. Against measurements, the static permittivity of stress-free cells in r²SCAN+rVV10 had errors of −31 to +145% (8 values) in HfO2 and its alloys and −11 to +27% (6 values) in ZrO2 and its alloys."], "members": [{"member": "-2%", "r²SCAN+rVV10": 45.0, "r²SCAN": 51.7, "PBEsol": 48.0, "LDA": 39.6}, {"member": "0%", "note": "In every method the tetragonal cell has distorted with the cell's own period, and only 42 to 57% of the Hf and Zr that could have eight bonds keep them. That can halve its permittivity. The tetragonal phase's ions don't respond linearly to fields of ±1 MV/cm in r²SCAN+rVV10, so its linear values may hold only for much smaller ones.", "r²SCAN+rVV10": 43.8, "r²SCAN": 63.7, "PBEsol": 42.1, "LDA": 39.8}, {"member": "2%", "note": "In r²SCAN+rVV10 the tetragonal cell has distorted with the cell's own period, and only 0% of the Hf and Zr that could have eight bonds keep them. That can halve its permittivity.", "r²SCAN+rVV10": 19.3}], "agreement": {"margin": 0.4, "all methods": {"on_each_member's_sign": {"agree": 2, "disagree": 0}, "on_each_pair's_order": {"agree": 0, "disagree": 1}}, "r²SCAN against r²SCAN+rVV10": {"on_each_member's_sign": {"agree": 2, "disagree": 0}, "on_each_pair's_order": {"agree": 0, "disagree": 1}, "mean_difference": 13.3, "mean_absolute_difference_as_percent_of_the_mean_size": 30.0, "mean_absolute_difference_in_changes_between_members_as_percent_of_their_mean_size": 1100.0}, "PBEsol against r²SCAN+rVV10": {"on_each_member's_sign": {"agree": 2, "disagree": 0}, "on_each_pair's_order": {"agree": 1, "disagree": 0}, "mean_difference": 0.65, "mean_absolute_difference_as_percent_of_the_mean_size": 5.3, "mean_absolute_difference_in_changes_between_members_as_percent_of_their_mean_size": 391.7}, "LDA against r²SCAN+rVV10": {"on_each_member's_sign": {"agree": 2, "disagree": 0}, "on_each_pair's_order": {"agree": 0, "disagree": 0, "too_close_to_tell": 1}, "mean_difference": -4.7, "mean_absolute_difference_as_percent_of_the_mean_size": 10.6, "mean_absolute_difference_in_changes_between_members_as_percent_of_their_mean_size": 116.7}}}, {"quantity": "the monoclinic phase's static permittivity normal to the film, with its long axis (when stress-free) along the film's normal and its twofold axis in the film's plane", "methods_and_checks": ["DFT, for one domain at 0 K, from structures that the learned potential PET-MAD proposed. Each functional has its own relaxations. Against measurements, the static permittivity of stress-free cells in r²SCAN+rVV10 had errors of −31 to +145% (8 values) in HfO2 and its alloys and −11 to +27% (6 values) in ZrO2 and its alloys."], "members": [{"member": "-2%", "r²SCAN+rVV10": 15.1, "r²SCAN": 15.4, "PBEsol": 15.7, "LDA": 15.0}, {"member": "0%", "r²SCAN+rVV10": 15.5, "r²SCAN": 15.9, "PBEsol": 16.2, "LDA": 15.3}], "agreement": {"margin": 0.2, "all methods": {"on_each_member's_sign": {"agree": 2, "disagree": 0}, "on_each_pair's_order": {"agree": 1, "disagree": 0}}, "r²SCAN against r²SCAN+rVV10": {"on_each_member's_sign": {"agree": 2, "disagree": 0}, "on_each_pair's_order": {"agree": 1, "disagree": 0}, "mean_difference": 0.35, "mean_absolute_difference_as_percent_of_the_mean_size": 2.3, "mean_absolute_difference_in_changes_between_members_as_percent_of_their_mean_size": 25.0}, "PBEsol against r²SCAN+rVV10": {"on_each_member's_sign": {"agree": 2, "disagree": 0}, "on_each_pair's_order": {"agree": 1, "disagree": 0}, "mean_difference": 0.65, "mean_absolute_difference_as_percent_of_the_mean_size": 4.2, "mean_absolute_difference_in_changes_between_members_as_percent_of_their_mean_size": 25.0}, "LDA against r²SCAN+rVV10": {"on_each_member's_sign": {"agree": 2, "disagree": 0}, "on_each_pair's_order": {"agree": 1, "disagree": 0}, "mean_difference": -0.15, "mean_absolute_difference_as_percent_of_the_mean_size": 1.0, "mean_absolute_difference_in_changes_between_members_as_percent_of_their_mean_size": 25.0}}}]}